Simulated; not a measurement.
{"material": "amorphous Si₇₆N₂₄ at 2.488 g/cm³", "family": "covalent amorphous films", "design": {"base": "Si", "second": "N", "second_percent": 24, "third": null, "third_percent": 0, "fourth": null, "fourth_percent": 0, "packing": 98}, "nominal_atomic_percent": {"N": 24.0, "Si": 76.0}, "method": "One cell of this glass, which learned potentials quenched from the melt and DFT then relaxed. One cell's values scatter about the glass's. Springs hindered gas molecules from forming while it was hot, and where there is Si they also hinder any O from bonding to C or H. The density is an input. So fast a quench leaves far more dangling bonds than a real film has, and the composition may really crystallise or unmix. VASP then calculated the cells in r²SCAN+rVV10 at one k-point, without spin. A learned potential proposes how the ions follow a strain or a field, and directions in which it slides are pinned. That can leave one cell's modulus a fifth too high. The moduli are Voigt's averages, an upper bound. Neighbours are counted within 0.4 Å of the sum of their covalent radii but not across four-membered rings, and their means are over the atoms other than hydrogen. The mean bond length averages each kind of bond's median, and leaves out bonds to hydrogen. The formation energy is from the elements' crystals and molecules, with no correction. The electrons' responses are plain r²SCAN's. The spectrum is of independent electrons on a finer mesh, with the empty bands raised by HSE06's shift. The index is at 633 nm, from ε∞ in a finite field, with that spectrum's dispersion.", "check_against_measurements": {"summary": "Against measurements on deposited films, at their measured densities, this method's mean error, and its root-mean-square error in a change, were: Young's modulus 15% high and 31% (9 cases, and 4 with no value); index 31% high and 76% (10 cases, and 7 with no value); dielectric constant κ 4% low and 23% (13 cases, and 1 with no value). Over amorphous materials of all sorts, they were 1% high and 2% for 50 bond lengths, and 1% high and 13% for 53 coordination numbers. The index did no better than predicting no change. No formation energy or thermal conductivity was compared.", "properties": {"Young's modulus": {"bar": "missed, with an error in a change of 31%, against a bar of 22% and 143% for predicting no change", "least_change_taken_as_resolved": "37%"}, "dielectric constant κ": {"bar": "missed, with an error in a change of 23%, against a bar of 15% and 40% for predicting no change", "least_change_taken_as_resolved": "27%"}, "mean bond length": {"bar": "missed, with an error in a change of 2.7% among films, against a bar of 2% and 22% for predicting no change", "least_change_taken_as_resolved": "4%"}, "mean coordination number": {"bar": "missed, with an error in a change of 13% (15% among films), against a bar of 10% and 69% for predicting no change", "least_change_taken_as_resolved": "17%"}}, "failed": {"refractive index": "an error in a change of 76%, against a bar of 3.5% and 18% for predicting no change"}}, "atoms_in_the_cell": {"N": 24, "Si": 76}, "density_g_per_cm3": 2.488, "youngs_modulus_gpa": 144.946, "mean_coordination": 3.76, "mean_bond_length_angstrom": 2.142, "formation_energy_ev_per_atom": -0.226, "pressure_gpa": -1.789, "bulk_modulus_gpa": 95.721, "shear_modulus_gpa": 58.089, "failures": [], "structure_from_the_learned_potential": {"cubic_cell_side_angstrom": 11.814, "positions_angstrom": {"N": [[8.721, 4.563, 6.671], [6.683, 7.99, 8.092], [10.246, 0.026, 6.566], [0.712, 4.569, 8.881], [1.352, 4.44, 6.238], [8.474, 8.46, 5.836], [8.069, 11.198, 4.838], [5.945, 9.377, 5.71], [9.055, 2.069, 5.265], [9.53, 7.174, 8.002], [8.666, 10.028, 8.259], [1.387, 6.099, 0.754], [0.067, 2.747, 10.29], [10.819, 11.711, 8.987], [11.115, 2.644, 1.127], [10.531, 2.606, 7.746], [3.016, 5.731, 8.246], [9.773, 4.574, 9.392], [8.599, 2.958, 0.018], [6.023, 11.045, 9.02], [7.646, 0.712, 7.391], [11.201, 9.369, 7.101], [8.318, 0.456, 10.226], [0.6, 6.923, 7.15]], "Si": [[3.353, 8.765, 7.112], [11.1, 5.842, 3.818], [8.89, 5.505, 8.19], [9.776, 1.714, 3.653], [11.746, 9.369, 1.503], [11.19, 7.837, 7.965], [5.211, 10.173, 10.266], [1.542, 0.035, 5.033], [10.616, 9.596, 3.575], [1.655, 10.208, 10.299], [2.712, 0.131, 8.953], [8.691, 0.531, 6.018], [5.976, 7.192, 9.541], [10.189, 9.767, 11.583], [5.513, 7.452, 1.72], [4.818, 11.744, 7.888], [4.454, 3.976, 0.725], [9.443, 7.736, 4.495], [5.647, 1.15, 3.182], [2.625, 5.311, 11.551], [5.546, 8.012, 6.75], [11.102, 3.61, 9.031], [4.127, 4.549, 7.564], [1.669, 1.092, 7.107], [1.579, 3.679, 10.148], [7.239, 0.156, 1.642], [3.792, 3.096, 4.402], [1.75, 10.766, 0.814], [3.343, 8.919, 9.488], [2.003, 1.304, 0.689], [3.792, 11.564, 4.064], [7.454, 9.57, 4.94], [3.581, 6.61, 9.678], [7.566, 8.241, 2.879], [5.668, 5.239, 2.266], [11.784, 4.05, 5.213], [3.799, 2.237, 2.18], [3.111, 1.845, 10.464], [9.844, 3.294, 6.282], [7.673, 11.449, 8.775], [10.046, 0.086, 10.544], [3.505, 8.107, 2.481], [6.064, 2.625, 5.025], [6.191, 1.719, 7.212], [4.532, 10.398, 5.949], [7.062, 5.199, 9.545], [2.577, 3.185, 6.369], [0.213, 9.726, 5.512], [7.371, 4.659, 5.515], [11.191, 1.031, 7.675], [1.134, 5.425, 2.379], [4.299, 5.335, 4.145], [1.561, 7.807, 5.903], [6.38, 8.371, 11.558], [3.65, 10.313, 2.061], [1.398, 5.473, 7.633], [9.731, 6.315, 0.386], [8.803, 4.512, 10.878], [0.796, 2.934, 2.022], [7.634, 5.772, 3.446], [11.727, 8.577, 10.182], [8.312, 8.4, 7.597], [8.53, 8.34, 0.626], [5.339, 2.52, 10.876], [0.301, 1.928, 4.057], [9.502, 5.156, 2.347], [2.453, 6.685, 3.939], [9.497, 3.004, 1.592], [10.226, 10.601, 7.771], [0.149, 7.258, 0.305], [11.549, 1.675, 11.578], [5.559, 10.578, 0.689], [5.462, 5.797, 6.075], [7.568, 1.536, 11.461], [8.971, 11.354, 3.297], [5.775, 3.448, 8.794]]}}, "structure_relaxed_by_dft": {"cubic_cell_side_angstrom": 11.814, "positions_angstrom": {"N": [[8.718, 4.57, 6.672], [6.667, 8.0, 8.103], [10.246, 0.027, 6.565], [0.707, 4.576, 8.854], [1.387, 4.453, 6.222], [8.503, 8.447, 5.855], [8.077, 11.164, 4.836], [5.959, 9.375, 5.727], [9.059, 2.074, 5.264], [9.532, 7.176, 8.021], [8.664, 10.03, 8.267], [1.402, 6.086, 0.757], [0.067, 2.747, 10.264], [10.814, 11.716, 8.984], [11.111, 2.69, 1.089], [10.51, 2.605, 7.748], [3.037, 5.737, 8.235], [9.762, 4.569, 9.393], [8.585, 2.987, 0.028], [6.024, 11.046, 9.014], [7.652, 0.707, 7.39], [11.204, 9.377, 7.086], [8.328, 0.479, 10.221], [0.613, 6.935, 7.133]], "Si": [[3.357, 8.788, 7.09], [11.061, 5.838, 3.848], [8.877, 5.513, 8.19], [9.782, 1.719, 3.649], [11.779, 9.352, 1.483], [11.198, 7.845, 7.96], [5.146, 10.21, 10.232], [1.555, 0.072, 5.024], [10.688, 9.632, 3.568], [1.634, 10.228, 10.29], [2.704, 0.15, 8.957], [8.691, 0.521, 6.007], [5.958, 7.224, 9.563], [10.182, 9.758, 11.592], [5.434, 7.394, 1.732], [4.828, 11.776, 7.875], [4.383, 3.906, 0.75], [9.518, 7.786, 4.479], [5.7, 1.154, 3.213], [2.621, 5.289, 11.551], [5.541, 8.004, 6.746], [11.097, 3.616, 9.027], [4.151, 4.542, 7.564], [1.659, 1.121, 7.118], [1.563, 3.698, 10.142], [7.259, 0.139, 1.637], [3.803, 3.057, 4.401], [1.774, 10.766, 0.8], [3.298, 8.911, 9.449], [1.95, 1.292, 0.673], [3.82, 11.562, 4.045], [7.467, 9.524, 4.944], [3.577, 6.62, 9.684], [7.637, 8.099, 2.951], [5.592, 5.178, 2.248], [11.798, 4.048, 5.23], [3.791, 2.113, 2.193], [3.099, 1.846, 10.479], [9.854, 3.301, 6.278], [7.684, 11.451, 8.784], [10.054, 0.089, 10.553], [3.399, 8.065, 2.341], [6.099, 2.639, 5.037], [6.231, 1.764, 7.248], [4.557, 10.426, 5.953], [7.069, 5.241, 9.564], [2.592, 3.179, 6.37], [0.24, 9.774, 5.506], [7.381, 4.676, 5.502], [11.187, 1.038, 7.676], [1.105, 5.434, 2.401], [4.259, 5.324, 4.157], [1.569, 7.835, 5.881], [6.362, 8.35, 11.626], [3.655, 10.287, 2.065], [1.414, 5.483, 7.622], [9.751, 6.312, 0.415], [8.812, 4.537, 10.898], [0.789, 2.992, 1.986], [7.541, 5.715, 3.386], [11.724, 8.575, 10.177], [8.316, 8.4, 7.605], [8.527, 8.315, 0.671], [5.334, 2.494, 10.909], [0.324, 1.988, 4.046], [9.467, 5.153, 2.377], [2.431, 6.692, 3.93], [9.504, 3.025, 1.586], [10.222, 10.599, 7.771], [0.164, 7.244, 0.297], [11.558, 1.677, 11.561], [5.555, 10.555, 0.666], [5.469, 5.79, 6.064], [7.575, 1.545, 11.464], [8.994, 11.338, 3.302], [5.776, 3.469, 8.854]]}}, "run_times": ["melt and quenches on learned NEPs in LAMMPS, and an anneal on PET-MAD-S 1.6, 6 runs (100 atoms): 3,319 to 3,572 s each on 4 vCPUs (AMD EPYC).", "r²SCAN+rVV10 relaxation in VASP, 6 runs (100 atoms): 336 to 783 s each on 16 vCPUs (AMD EPYC).", "r²SCAN response to a field in VASP, 3 runs (100 atoms): 1,902 to 2,656 s each on 16 vCPUs (AMD EPYC).", "r²SCAN+rVV10 force constants in VASP, 3 runs (100 atoms): 447 to 1,219 s each on 16 vCPUs (AMD EPYC, Intel Xeon).", "r²SCAN+rVV10 elastic constants in VASP, 6 runs (100 atoms): 656 to 1,565 s each on 16 vCPUs (AMD EPYC, Intel Xeon).", "HSE06 levels in VASP, 4 runs (100 atoms): 125 to 144 s each on 16 vCPUs (AMD EPYC).", "r²SCAN optical spectrum in VASP, 4 runs (100 atoms): 638 to 807 s each on 16 vCPUs (AMD EPYC, Intel Xeon).", "r²SCAN response to a field in VASP, with no result: 138 s on 16 vCPUs (AMD EPYC)."]}